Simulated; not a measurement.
{"step": "Ge• + H₂O → Ge–OH + H", "site": "a dangling bond on Ge, backed by two Ge and one O", "place": "0.9 Å into the Ge from interface 1, the upper (001) face of Ge under Al₂O₃", "stack": "Al₂O₃ on Ge(001)", "series": ["a molecule that passivates one dangling bond and frees an H atom (at H102, a dangling bond on Ge, backed by two Ge and one O) in a stack of Al₂O₃ on Ge(001), by the molecule", "the step X• + H₂O → X–OH + H (X is the site's own atom), at the dangling bonds in a stack of Al₂O₃ on Ge(001)"], "model": "The clean cell has 242 atoms and is 11.4 × 11.4 Å in the plane. It repeats 17 Å of Ge and 13 Å of amorphous Al₂O₃, with no vacuum. The cell is a periodic stack of 17 Å of Ge(001), at its own r²SCAN lattice in the plane, and 13 Å of amorphous Al₂O₃, of about 3.1 g/cm³. The channel's two faces have 25 Ge–O and 4 Ge–H bonds, and 2 Ge–Ge between their own atoms. The film has just enough oxygen to close every shell. The learned potentials NEP89 and PET-MAD melted the film and cooled it over about 140 ps, with restraints that kept the faces' chosen bonds, the layers and a small dipole, and kept it from crystallising. It was chosen from several such quenches for a clean gap and a weak field in the channel, in r²SCAN. r²SCAN made and undid 12 defects in it, to let it settle, and relaxed its atoms and its period. A real interface has many local structures, and this is only one model. ", "method": "Plane-wave PAW DFT in our DFT code, with waves that fade out about a cutoff of 510 eV and end at 561, the one k-point (¼, ¼, ¼) and 0.01 eV of Gaussian smearing. A model of springs sketched routes for this step, with its possible partners and the sides from which they meet. PET-MAD and another learned potential followed those, and proposed 7 routes. The meta-GGA r²SCAN took a single point at each one's top, and relaxed the ends of each, with all atoms free in a fixed lattice. It ran a climbing-image nudged elastic band of five inner images on 3 of them, and the one with about the lowest top is given, with a preference for the named bonds and for low ends. The screened hybrid HSE06 then relaxed that route's ends and band again. The values in the double range-separated hybrid HISS and the long-range corrected hybrid LC-ωPBE are single points on HSE06's structures. The values in r²SCAN+rVV10 and the GGA RPBE are single points on r²SCAN's structures. The periodic images of each stage's fitted dipole are removed by this study's own model of layered dielectrics. Every functional's start, top and end were solved with a search for lower electronic states. This is one step at one site of one model, and another mechanism can be lower. The energies have no vibrations, tunnelling or temperature.", "known_errors": "Against 10 measured activation energies of H₂'s reaction with dangling bonds and of the H's loss, with zero-point terms, HSE06 was 0.35 eV off on average (16% of their size). That missed our marks, but beat predicting no change between like cases. The others' mean misses were: HISS 0.36 eV (17%), r²SCAN 0.39 eV (18%). At the Si and Ge of a channel, its barriers counted from H₂ in the gas were on average 0.33 eV too low (21%), and its energies to free an H atom 0.48 eV too high (18%). Some of the measured barriers count from H₂ dissolved in the oxide, which could move that first error by 0.1 eV (6%) either way. Those are all in Si, SiGe, SiC or SiO₂, and no other material's, passivant's or step's energy was checked. In 162 cases drawn at random, a wider search from another seed found a top over 0.1 eV lower in r²SCAN for 11, by up to 1.05 eV (65% of its barrier). In 124 cases, VASP's r²SCAN barrier on the same structures differed by 0.01 eV on average (0.9%).", "notes": ["In HSE06 and r²SCAN the H that is given off ends bonded to Ge86, and not as a free atom.", "In HSE06 the program warned that an end may lie above its minimum, which would make the barrier from it too low.", "In r²SCAN the path passes a well of at least 0.63 eV, so it is more than one step, and only one of its tops was climbed.", "The two paths differ in whether Ge86–Ge94 changes, so some of the functionals' spread may come from that.", "In HSE06, HISS, r²SCAN, r²SCAN+rVV10 and RPBE the start has a hole in the stack's own bands, or on atoms further from the site. Its energy then may depend on this thin cell, so no barrier or reaction energy uses it.", "In HSE06, HISS, LC-ωPBE, r²SCAN, r²SCAN+rVV10 and RPBE the top has spin or a change of bonds elsewhere in the stack. Its energy then depends on this thin cell, so no barrier or reaction energy uses it.", "In HSE06, HISS, LC-ωPBE, r²SCAN, r²SCAN+rVV10 and RPBE the end has an electron in the stack's own bands, or on atoms further from the site. Its energy then may depend on this thin cell, so no barrier or reaction energy uses it.", "In LC-ωPBE the start has spin or a change of bonds elsewhere in the stack. Its energy then depends on this thin cell, so no barrier or reaction energy uses it."], "conventions": "The reaction energy is the end's less the start's. Each is this route's own local minimum, with the reactants or the products side by side, and their lowest form can lie well under it. Atoms keep their numbers in the clean stack, but for added ones and the site's own H, which follow those, and z runs across the layers. Each near atom is given in one periodic image, so a bond may cross the cell's edge. An IAO charge is an atom's charge in our DFT code's intrinsic atomic orbitals.", "bonds_in_HSE06": {"broken": ["O243–H245"], "formed": ["Ge86–H245", "Ge91–O243", "Al133–O243"]}, "paths": {"HSE06": {"distance_along_it_angstrom": [0.0, 2.08, 3.95, 5.54, 7.28, 9.19, 11.22], "uncorrected_energy_eV": [0.0, 0.02, 0.06, 0.18, 0.63, -0.06, -0.32], "lengths_angstrom": {"Ge86–H245": [5.08, 3.86, 3.33, 2.64, 1.77, 1.56, 1.56], "Ge91–O243": [3.47, 3.1, 2.45, 2.03, 1.88, 1.78, 1.84], "Al133–O243": [4.1, 3.91, 3.48, 3.34, 3.61, 2.68, 1.9], "O243–H245": [0.97, 0.96, 0.97, 0.97, 1.35, 3.23, 3.82]}}, "r²SCAN": {"distance_along_it_angstrom": [0.0, 2.29, 4.45, 7.08, 9.54, 11.92, 14.3], "uncorrected_energy_eV": [0.0, 0.11, 0.19, 0.71, -0.18, 0.45, -0.22], "lengths_angstrom": {"Ge86–Ge94": [2.79, 2.68, 2.66, 3.08, 3.42, 2.87, 3.41], "Ge86–H245": [5.05, 3.72, 3.29, 1.77, 1.56, 2.36, 1.56], "Ge91–O243": [3.47, 3.07, 2.04, 1.89, 1.84, 1.83, 1.85], "Al133–O243": [4.13, 3.89, 3.18, 3.6, 1.96, 1.85, 1.91], "O243–H245": [0.97, 0.97, 0.98, 1.35, 3.72, 2.44, 3.8]}}}, "hydrogen's_vibrations_in_r²SCAN": {"moving_atoms_with_all_others_held": ["H245"], "harmonic_modes_per_cm": {"start": [569, 1181, 3508], "top": ["988i", 991, 1039], "end": [549, 568, 1919]}, "zero_point_energy_to_add_eV": {"barrier": {"H": -0.2, "D": -0.142}, "reverse_barrier": {"H": -0.062, "D": -0.044}, "reaction_energy": {"H": -0.138, "D": -0.097}}}, "electrons_in_HSE06": {"gap of Ge, eV": 0.67, "start": {"iao_charges": {"O243": -0.76, "H244": 0.38, "H245": 0.38, "Ge91": 0.2}, "hirshfeld_spins": {"Ge86": 0.23, "Ge83": 0.08, "Ge89": 0.07, "Ge85": 0.06}}, "top": {"iao_charges": {"O243": -0.7, "H244": 0.39, "H245": 0.17, "Ge91": 0.87}, "hirshfeld_spins": {"Ge92": 0.4, "Ge84": 0.1, "Ge83": 0.09, "O103": 0.08}}, "end": {"iao_charges": {"O243": -0.73, "H244": 0.42, "H245": -0.09, "Ge91": 0.8}, "hirshfeld_spins": {"Ge89": 0.1, "Ge83": 0.07, "Ge75": 0.05, "Ge86": 0.05}}}, "ends_in_HSE06": {"start": [{"atom": "O243", "bonds_angstrom": {"H244": 0.967, "H245": 0.969}, "bond_angles_degrees": [104.4]}, {"atom": "H244", "bonds_angstrom": {"O243": 0.967}}, {"atom": "H245", "bonds_angstrom": {"O243": 0.969}}, {"atom": "Ge91", "bonds_angstrom": {"O99": 2.004, "Ge88": 2.455, "Ge81": 2.455}, "bond_angles_degrees": [99.2, 99.6, 108.4]}], "end": [{"atom": "O243", "bonds_angstrom": {"H244": 0.961, "Ge91": 1.84, "Al133": 1.9}, "bond_angles_degrees": [103.5, 115.6, 121.0]}, {"atom": "H244", "bonds_angstrom": {"O243": 0.961}}, {"atom": "H245", "bonds_angstrom": {"Ge86": 1.557}}, {"atom": "Ge91", "bonds_angstrom": {"O99": 1.823, "O243": 1.84, "Ge88": 2.402, "Ge81": 2.418}, "bond_angles_degrees": [85.4, 98.6, 106.4, 113.8, 114.0, 129.6]}]}, "near_atoms_in_HSE06_angstrom": {"start": {"H245": [-0.72, 2.35, 2.25], "O243": [-1.45, 1.84, 1.88], "Ge86": [0.11, -1.59, -0.84], "H244": [-2.0, 1.61, 2.65], "Ge94": [-2.26, -0.7, 0.56], "O105": [-1.44, -1.01, 2.18], "Ge91": [1.54, 2.56, 0.28], "Ge73": [1.52, -0.3, -2.46], "Ge85": [-2.59, 1.14, -1.13], "O223": [1.31, -0.17, 3.1], "Ge89": [1.89, -2.76, 0.69], "Ge81": [2.97, 1.21, -1.19], "Ge78": [-1.16, -3.02, -2.51], "O131": [-3.75, -0.09, 1.51], "O99": [2.9, 3.88, 0.93], "Ge88": [0.17, 4.05, -1.12], "Al153": [-3.07, -0.83, 3.13], "O198": [2.92, 1.87, 2.97], "Al161": [1.13, 1.36, 4.15], "O182": [0.62, 2.98, 3.47], "O134": [-0.32, 0.52, 4.79], "Al133": [2.21, 3.53, 2.63], "O98": [-2.75, 4.18, 0.75], "O207": [-3.47, 0.77, 3.81], "O106": [-4.32, 2.65, 1.82], "Ge96": [-1.5, 5.39, 0.13], "Al209": [-4.87, 1.03, 2.5], "O130": [-1.96, 4.38, 3.5], "Al156": [-3.5, 4.19, 2.64], "Al242": [-0.3, 4.25, 4.46], "O206": [2.47, 5.08, 3.29], "Ge92": [4.07, 5.15, 0.3]}, "top, those over 0.1 Å from the start": {"H245": [0.0, 0.0, 0.0], "O243": [0.3, 1.14, 0.65], "Ge86": [0.24, -1.54, -0.84], "H244": [0.61, 0.79, 1.52], "Ge94": [-2.39, -0.64, 0.55], "O105": [-1.48, -0.84, 2.16], "Ge91": [1.39, 2.45, -0.16], "Ge73": [1.6, -0.33, -2.56], "O223": [1.24, -0.1, 3.04], "Ge81": [3.08, 1.13, -1.27], "O99": [2.03, 3.55, 1.0], "Ge88": [0.01, 4.06, -1.27], "Al133": [2.08, 3.51, 2.71], "O98": [-2.65, 4.08, 0.82], "Ge92": [4.19, 5.31, 0.38]}, "end, those over 0.1 Å from the start": {"H245": [-0.44, -0.7, -0.28], "O243": [0.98, 2.51, 1.22], "Ge86": [0.43, -1.78, -0.99], "H244": [0.02, 2.6, 1.29], "Ge94": [-2.38, -0.61, 0.59], "O105": [-1.47, -0.82, 2.18], "Ge91": [1.86, 2.94, -0.34], "Ge73": [1.63, -0.29, -2.58], "O223": [1.25, -0.13, 3.18], "Ge89": [2.05, -2.78, 0.74], "Ge81": [3.15, 1.13, -1.28], "O131": [-3.81, -0.01, 1.53], "O99": [3.0, 3.88, 0.74], "Ge88": [0.15, 4.29, -1.35], "Al161": [1.03, 1.35, 4.29], "O182": [0.53, 2.93, 3.63], "O134": [-0.38, 0.49, 4.91], "Al133": [1.99, 3.41, 2.56], "O98": [-2.45, 4.02, 0.76], "O106": [-4.25, 2.71, 1.84], "Al209": [-4.89, 1.13, 2.55], "Al156": [-3.52, 4.16, 2.75], "O206": [2.28, 5.01, 3.06], "Ge92": [4.17, 5.21, 0.21]}}, "other_routes_in_r²SCAN": ["Its top lies 0.00 eV over the given one's, and in it Ge91–O243 doesn't change as named.", "Its end relaxed to quite another structure.", "Its top lies 0.34 eV over the given one's."], "run_times": ["r²SCAN relaxation in our DFT code (242 atoms): 102 s on 16 vCPUs (AMD EPYC).", "r²SCAN single point with a search for lower states in our DFT code, 2 runs (241 to 242 atoms): 150 to 264 s each on 16 vCPUs (AMD EPYC).", "sketches of the reaction's routes from a model of springs: 5 s on 2 vCPUs (AMD EPYC).", "searches for saddles and their ends with a learned potential, and not DFT (244 atoms): 112 s on one shared H100.", "r²SCAN single point in our DFT code, 7 runs (244 atoms): 127 to 354 s each on 16 vCPUs (AMD EPYC, Intel Xeon).", "r²SCAN relaxation of a reaction's end in our DFT code, 7 runs (241 to 244 atoms): 172 to 3,885 s each on 16 vCPUs (AMD EPYC, Intel Xeon).", "r²SCAN relaxation of a reaction's end in our DFT code, 8 runs (244 atoms): 19 to 73 s each on one H100.", "search of the reaction's routes with the learned potential PET-MAD (244 atoms): 1,081 s on 16 vCPUs (Intel Xeon).", "r²SCAN elastic band in our DFT code, 3 runs (244 atoms): 78 to 252 s each on one H100.", "r²SCAN single point with a search for lower states in our DFT code, 3 runs (244 atoms): 19 to 28 s each on one H100.", "HSE06 relaxation in our DFT code (242 atoms): 231 s on 32 vCPUs (AMD EPYC).", "HSE06 single point with a search for lower states in our DFT code, 4 runs (241 to 244 atoms): 46 to 82 s each on one H100.", "HSE06 relaxation of a reaction's end in our DFT code, 2 runs (244 atoms): 32 to 34 s each on one H100.", "HSE06 elastic band in our DFT code (244 atoms): 531 s on one H100.", "HSE06 single point with a search for lower states in our DFT code (244 atoms): 1,085 s on 32 vCPUs (Intel Xeon).", "HSE06 relaxation of a reaction's end in our DFT code (241 atoms): 524 s on 32 vCPUs (AMD EPYC).", "HISS single point with a search for lower states in our DFT code, 2 runs (244 atoms): 858 to 1,044 s each on 32 vCPUs (AMD EPYC).", "HISS single point with a search for lower states in our DFT code (242 atoms): 83 s on one H200.", "HISS single point with a search for lower states in our DFT code, 2 runs (241 to 244 atoms): 61 to 101 s each on one H100.", "RPBE single point with a search for lower states in our DFT code, 3 runs (244 atoms): 18 to 27 s each on one H100.", "RPBE single point with a search for lower states in our DFT code, 2 runs (241 to 242 atoms): 232 to 244 s each on 16 vCPUs (Intel Xeon).", "r²SCAN+rVV10 single point with a search for lower states in our DFT code, 3 runs (244 atoms): 21 to 25 s each on one H100.", "r²SCAN+rVV10 single point with a search for lower states in our DFT code, 2 runs (241 to 242 atoms): 265 to 291 s each on 16 vCPUs (Intel Xeon).", "LC-ωPBE single point with a search for lower states in our DFT code, 4 runs (241 to 244 atoms): 98 to 199 s each on one H100.", "LC-ωPBE single point with a search for lower states in our DFT code (242 atoms): 7,113 s on 32 vCPUs (Intel Xeon).", "r²SCAN displacements of hydrogen in our DFT code, 3 runs (244 atoms): 607 to 1,462 s each on 16 vCPUs (AMD EPYC, Intel Xeon)."]}